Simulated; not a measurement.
{"formula": "YbPuO4", "space_group": "R-3m", "property": "magnetic ground state among collinear orders", "method": {"name": "r²SCAN", "program": "dft", "known_error": "On compounds of Ce, Yb and the actinides in our tests, it told rightly whether a magnet has a net moment or is an antiferromagnet in 29 of 41, and gave moments to 30 of 43 that have no magnetic order."}, "notes": ["The moments are spins alone, and a site's is that within a sphere whose radius is about 0.4 of its atom's shortest bond.", "A label such as O1 counts that element's sites, in the structure's order.", "The values with spin–orbit coupling rest on a further run, with no atom moved and the spins started along c. All the others leave it out. A small change in an actinide's spin doesn't show that the coupling matters little.", "r²SCAN binds trivalent Yb too weakly, by about 0.6 eV for each Yb atom beyond its usual error, and divalent YbCl₂ by 0.4, in our tests against measurement. It also puts Yb's filled 4f levels too high, which narrows the gap of a compound of divalent Yb or closes it.", "A partly filled 5f shell has several states in r²SCAN, and a calculation can end in one that is up to 0.1 eV per atom above the lowest, with another gap and another ranking of the magnetic orders.", "The moments on plutonium are the spins alone, without the orbital moment, which opposes the spin and is usually as large or larger. The real moments on plutonium, and their order, may be quite different, or they may vanish.", "r²SCAN puts the filled 5f levels of plutonium too high and the empty ones too low, so the real gap may be much wider than r²SCAN's, as it was by 1.5 to 2 eV in our tests of three dioxides."], "caution": "Some of these results are doubtful; see the notes after them.", "values": {"magnetic_order": "ferrimagnetic", "kind_of_order_is_decided_in_this_method": true, "net_moment_μB_per_formula_unit": 2.0, "magnetisation_T": 0.32, "site_moments_μB": {"Yb": -0.91, "Pu": 2.86, "O1": -0.07, "O2": -0.14}, "with_spin_orbit": {"sizes_of_spin_moments_μB": {"Yb": 0.84, "Pu": 2.7}, "net_spin_moment_μB_per_formula_unit": 1.98}, "without_it_on_the_same_k_points": {"sizes_of_spin_moments_μB": {"Yb": 0.91, "Pu": 2.86}, "net_spin_moment_μB_per_formula_unit": 2.0}, "list_of_orders": [{"order": "the ground state's order (spins opposed in none of the Pu–Pu pairs at 3.81 Å, none at 6.26 Å and all of the Pu–Yb pairs at 3.67 Å)", "energy_meV_per_magnetic_atom": 0}, {"order": "spins opposed in none of the Pu–Pu pairs at 3.81 Å, all at 6.26 Å and half of the Pu–Yb pairs at 3.67 Å", "energy_meV_per_magnetic_atom": 4.4}, {"order": "spins opposed in 2/3 of the Pu–Pu pairs at 3.81 Å, 1/3 at 6.26 Å and 2/3 of the Pu–Yb pairs at 3.67 Å", "energy_meV_per_magnetic_atom": 13.1}]}, "structure": {"cell": {"a": 3.813, "c": 17.588}, "sites": [["Yb", "3a", 0, 0, 0], ["Pu", "3b", 0, 0, 0.5], ["O", "6c", 0, 0, 0.1301], ["O", "6c", 0, 0, 0.3798]], "relaxed_in": "r²SCAN", "starting_structure": "a calculated one from the Alexandria database"}, "ground_state": {"method": "r²SCAN", "program": "dft", "energy_above_hull_meV_per_atom": 0}, "notes_on_the_results": {"notes": ["By their coarse meshes of k-points, the list's energies can be several meV off.", "Spins are opposed in all of the Pu–Yb pairs at 3.67 Å and in none of the Pu–Pu pairs at 3.81 Å.", "This is the lowest state found from eight collinear starts. The list's distances and energies, per Yb or Pu atom, are from rougher runs with fewer k-points, on the structure relaxed from parallel spins. Some spins of a parallel start turned over by themselves, so there is no relaxed parallel state to compare with. The list leaves out further states, from +13.1 up."]}}